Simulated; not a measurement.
{"material": "amorphous Ta₂Zr₂O₉ on Ge₇Sn", "family": "amorphous insulators on silicon, germanium and other cubic channels", "design": {"channel": "Ge7Sn", "host": "Ta", "guest": "Zr", "share": 0.5, "nitrogen": 0}, "what": "one cell of amorphous Ta₂Zr₂O₉", "formula": "Ta16Zr16O72", "method": "Quenched from the melt with the learned potential PET-MAD, which also gave the vibrations, and relaxed with its cell in r²SCAN (our DFT code). The gap with vibrations is from one snapshot, so its difference from the gap at rest is noisy. A gap is at Γ. It passes over one filled level for every 20 anions, and up to as many empty ones that are spread over fewer than ten atoms. The optical permittivity is from r²SCAN in VASP.", "check_against_measurements": {"summary": "This method failed its check, against internal photoemission from one group on 12 channels and photoemission from seven groups on silicon. Between channels, a change in the insulator's conduction edge over the channel's valence edge was 0.68 eV off (root mean square), where 0.5 was allowed and predicting no change gives 0.70. A change of insulator was 0.69 eV off for electrons, against 0.64, and 0.87 for holes, against 0.92. Without silica, both were about twice as far off as predicting no change. Against internal photoemission, the conduction edges of insulators other than silica lay 0.5 eV too low on silicon, on average, and 0.5 eV too high on germanium. Barriers for holes were 0.7 eV too high on average, and Al₂O₃'s and HfO₂'s on silicon 0.9 to 2.3 eV too high. Nine of the alloy channels weren't compared, SiGe among them. The channel's gap, which the barrier for electrons subtracts, is unchecked, as are the density, the permittivity and the bonds.", "properties": {}}, "caveats": ["By our own rule, a cell is partly crystallised if its cations' strongest Bragg peak is over half a perfect crystal's. Glassy ones have 0.15 to 0.4 of it, and some lie between.", "The hybrid's gaps of these glasses can miss those of real films by about 2 eV either way. Silica's is 9.9 eV against a measured 8.9 (Afanas'ev and Stesmans, 2000)."], "quench_ps": 13.8, "partly_crystallised": false, "density_g_cm3": 6.001, "optical_permittivity_zz": 3.851, "gap_ev": {"r2scan": 4.069, "hse06": 5.139, "dielectric_dependent_pbe0": 5.997, "dielectric_dependent_pbe0_with_vibrations": 5.398}, "cations": {"Ta": {"anions_around": 5.625, "median_bond_angstrom": 1.968}, "Zr": {"anions_around": 6.125, "median_bond_angstrom": 2.122}}, "largest_force_left_ev_angstrom": 0.042, "structure_from_learned_potential": {"lattice_angstrom": [[11.621, 0.0, 0.0], [0.0, 11.621, 0.0], [0.0, 0.0, 11.621]], "sites_fractional": [["Ta", 0.0486, 0.5828, 0.488], ["Ta", 0.9157, 0.1675, 0.3931], ["O", 0.4554, 0.0082, 0.5686], ["O", 0.8842, 0.9792, 0.602], ["O", 0.183, 0.9639, 0.6254], ["O", 0.7048, 0.5701, 0.5983], ["O", 0.4028, 0.7999, 0.1655], ["Zr", 0.0143, 0.8535, 0.1315], ["O", 0.0381, 0.7047, 0.0518], ["O", 0.3071, 0.1726, 0.9618], ["Ta", 0.5137, 0.9107, 0.1283], ["O", 0.8114, 0.206, 0.2744], ["O", 0.1892, 0.8196, 0.4477], ["Zr", 0.4449, 0.6622, 0.0509], ["Ta", 0.1881, 0.8013, 0.609], ["Ta", 0.2194, 0.2807, 0.8734], ["O", 0.6795, 0.1228, 0.7281], ["O", 0.2939, 0.6212, 0.1777], ["O", 0.9274, 0.7573, 0.2514], ["O", 0.0948, 0.3767, 0.77], ["O", 0.5763, 0.5814, 0.951], ["Ta", 0.2961, 0.5192, 0.5018], ["Zr", 0.8398, 0.1353, 0.6616], ["O", 0.0295, 0.2688, 0.3406], ["Zr", 0.5192, 0.4022, 0.9413], ["O", 0.9984, 0.0135, 0.0603], ["O", 0.1334, 0.4314, 0.5059], ["Zr", 0.9257, 0.8797, 0.4744], ["O", 0.6366, 0.2984, 0.1981], ["O", 0.3942, 0.016, 0.0769], ["O", 0.705, 0.4083, 0.0056], ["O", 0.1823, 0.5586, 0.9606], ["O", 0.0146, 0.7375, 0.5512], ["O", 0.1592, 0.8773, 0.9954], ["Zr", 0.1304, 0.2879, 0.6015], ["O", 0.7568, 0.746, 0.8895], ["Zr", 0.9412, 0.576, 0.1818], ["Zr", 0.4633, 0.0923, 0.9239], ["O", 0.9547, 0.5703, 0.3656], ["O", 0.855, 0.4249, 0.201], ["O", 0.4045, 0.8382, 0.3769], ["O", 0.1642, 0.7934, 0.7753], ["Zr", 0.0924, 0.2873, 0.1816], ["Zr", 0.7524, 0.5798, 0.9637], ["O", 0.1619, 0.1316, 0.1752], ["O", 0.5831, 0.3943, 0.7779], ["O", 0.9301, 0.5045, 0.0062], ["Zr", 0.7435, 0.785, 0.2462], ["O", 0.1013, 0.1497, 0.9293], ["O", 0.5927, 0.7662, 0.5324], ["O", 0.2187, 0.1969, 0.7266], ["O", 0.7855, 0.642, 0.1191], ["O", 0.7849, 0.835, 0.4077], ["Ta", 0.5864, 0.2527, 0.7008], ["O", 0.2034, 0.6204, 0.6008], ["Ta", 0.8059, 0.4704, 0.6644], ["Zr", 0.3219, 0.0542, 0.6774], ["O", 0.1353, 0.3671, 0.9916], ["O", 0.159, 0.8618, 0.2217], ["O", 0.3422, 0.406, 0.3783], ["Zr", 0.6046, 0.5962, 0.4537], ["O", 0.5918, 0.7794, 0.0629], ["O", 0.9184, 0.1831, 0.8056], ["Ta", 0.1651, 0.7309, 0.9217], ["O", 0.4845, 0.2053, 0.3549], ["O", 0.7734, 0.1769, 0.4833], ["O", 0.0944, 0.483, 0.1822], ["O", 0.4314, 0.6025, 0.4769], ["O", 0.263, 0.3397, 0.1708], ["Ta", 0.3884, 0.2787, 0.4614], ["Zr", 0.2653, 0.7594, 0.2992], ["Zr", 0.1984, 0.048, 0.0382], ["O", 0.6402, 0.6637, 0.3057], ["O", 0.3386, 0.3914, 0.595], ["O", 0.9621, 0.0162, 0.3677], ["O", 0.3475, 0.3735, 0.8691], ["O", 0.8402, 0.9849, 0.8908], ["O", 0.3582, 0.9883, 0.8241], ["O", 0.3308, 0.7167, 0.9414], ["O", 0.6381, 0.4283, 0.4111], ["O", 0.2589, 0.1931, 0.5077], ["O", 0.9538, 0.254, 0.0776], ["Ta", 0.04, 0.4898, 0.8895], ["Ta", 0.7386, 0.8865, 0.9606], ["Ta", 0.7761, 0.307, 0.1188], ["O", 0.9844, 0.2073, 0.5582], ["O", 0.9447, 0.4957, 0.5916], ["O", 0.5402, 0.2369, 0.9641], ["O", 0.191, 0.6044, 0.3852], ["O", 0.7777, 0.17, 0.0172], ["O", 0.8426, 0.5068, 0.8148], ["O", 0.5383, 0.2735, 0.5488], ["Ta", 0.463, 0.8531, 0.522], ["Ta", 0.9266, 0.1272, 0.9607], ["O", 0.0422, 0.6331, 0.829], ["O", 0.5935, 0.9755, 0.9786], ["Ta", 0.2435, 0.4819, 0.1055], ["O", 0.7611, 0.3162, 0.6564], ["Zr", 0.6491, 0.2668, 0.3673], ["O", 0.8153, 0.877, 0.0993], ["O", 0.4098, 0.4876, 0.0562], ["O", 0.3533, 0.7962, 0.6251], ["O", 0.6201, 0.9269, 0.2436], ["O", 0.4534, 0.1765, 0.7525]]}, "structure_after_r2scan": {"lattice_angstrom": [[11.224, 0.204, 0.001], [0.204, 11.846, -0.373], [0.001, -0.373, 11.476]], "sites_fractional": [["Ta", 0.0189, 0.5781, 0.5222], ["Ta", 0.9359, 0.1562, 0.3905], ["O", 0.4435, 0.9935, 0.5474], ["O", 0.9203, 0.982, 0.5774], ["O", 0.177, 0.9534, 0.6158], ["O", 0.6717, 0.5864, 0.6557], ["O", 0.3941, 0.8122, 0.1535], ["Zr", 0.0139, 0.874, 0.1408], ["O", 0.035, 0.7172, 0.0585], ["O", 0.3106, 0.1695, 0.9486], ["Ta", 0.5079, 0.9167, 0.1215], ["O", 0.8203, 0.2183, 0.2842], ["O", 0.149, 0.8016, 0.4346], ["Zr", 0.4378, 0.6722, 0.034], ["Ta", 0.1716, 0.7943, 0.6082], ["Ta", 0.2033, 0.2741, 0.875], ["O", 0.6794, 0.1003, 0.7147], ["O", 0.2818, 0.6373, 0.1362], ["O", 0.936, 0.7714, 0.2637], ["O", 0.0957, 0.3805, 0.7566], ["O", 0.5757, 0.5806, 0.9342], ["Ta", 0.2939, 0.5102, 0.4779], ["Zr", 0.8489, 0.1224, 0.6544], ["O", 0.0442, 0.2622, 0.3443], ["Zr", 0.5337, 0.4101, 0.942], ["O", 0.999, 0.0286, 0.0709], ["O", 0.1184, 0.438, 0.4923], ["Zr", 0.9527, 0.8677, 0.4468], ["O", 0.6499, 0.3455, 0.2458], ["O", 0.391, 0.0244, 0.068], ["O", 0.6993, 0.4146, 0.0265], ["O", 0.1696, 0.5601, 0.9409], ["O", 0.9975, 0.7403, 0.5741], ["O", 0.1513, 0.8806, 0.9929], ["Zr", 0.1407, 0.2979, 0.5915], ["O", 0.7756, 0.7384, 0.896], ["Zr", 0.953, 0.5942, 0.186], ["Zr", 0.4638, 0.0858, 0.9013], ["O", 0.9651, 0.5885, 0.3753], ["O", 0.8864, 0.4322, 0.2091], ["O", 0.4085, 0.7943, 0.3733], ["O", 0.1459, 0.7935, 0.7706], ["Zr", 0.0885, 0.3171, 0.1874], ["Zr", 0.7553, 0.5866, 0.9676], ["O", 0.1688, 0.1586, 0.1704], ["O", 0.6028, 0.4043, 0.7726], ["O", 0.9275, 0.5221, 0.0108], ["Zr", 0.7359, 0.7865, 0.2646], ["O", 0.0984, 0.154, 0.9316], ["O", 0.5985, 0.7638, 0.5495], ["O", 0.2032, 0.1939, 0.7225], ["O", 0.7814, 0.6488, 0.132], ["O", 0.7849, 0.8457, 0.4186], ["Ta", 0.5926, 0.2395, 0.7213], ["O", 0.1876, 0.616, 0.5837], ["Ta", 0.7575, 0.4541, 0.6696], ["Zr", 0.3121, 0.0537, 0.6596], ["O", 0.1087, 0.375, 0.978], ["O", 0.1658, 0.8814, 0.2224], ["O", 0.3427, 0.376, 0.3747], ["Zr", 0.6195, 0.5954, 0.4837], ["O", 0.5866, 0.7865, 0.0418], ["O", 0.9081, 0.1732, 0.8136], ["Ta", 0.1503, 0.7312, 0.9182], ["O", 0.5115, 0.198, 0.3619], ["O", 0.7837, 0.1558, 0.478], ["O", 0.1086, 0.5002, 0.1717], ["O", 0.4486, 0.5631, 0.4988], ["O", 0.2649, 0.3487, 0.1467], ["Ta", 0.3957, 0.2613, 0.4687], ["Zr", 0.2604, 0.7539, 0.2844], ["Zr", 0.1987, 0.0556, 0.0429], ["O", 0.6584, 0.6578, 0.3335], ["O", 0.3132, 0.3747, 0.59], ["O", 0.9726, 0.0065, 0.3369], ["O", 0.3306, 0.3803, 0.9105], ["O", 0.8425, 0.9813, 0.9039], ["O", 0.3741, 0.9799, 0.8008], ["O", 0.3229, 0.713, 0.917], ["O", 0.6994, 0.4293, 0.4906], ["O", 0.2675, 0.1709, 0.5063], ["O", 0.9527, 0.2596, 0.0847], ["Ta", 0.0192, 0.495, 0.8722], ["Ta", 0.7426, 0.8814, 0.9657], ["Ta", 0.7814, 0.3228, 0.1438], ["O", 0.9929, 0.2033, 0.5534], ["O", 0.9066, 0.4999, 0.6019], ["O", 0.5597, 0.238, 0.897], ["O", 0.247, 0.5971, 0.3584], ["O", 0.7659, 0.1831, 0.0372], ["O", 0.8403, 0.4835, 0.8177], ["O", 0.5415, 0.2782, 0.5633], ["Ta", 0.4582, 0.8371, 0.521], ["Ta", 0.9158, 0.1308, 0.9697], ["O", 0.0203, 0.6389, 0.8234], ["O", 0.5962, 0.981, 0.9781], ["Ta", 0.2546, 0.4786, 0.0686], ["O", 0.7582, 0.2894, 0.6639], ["Zr", 0.6689, 0.2718, 0.3994], ["O", 0.8095, 0.8816, 0.1117], ["O", 0.4316, 0.4999, 0.0681], ["O", 0.3441, 0.7777, 0.6144], ["O", 0.6032, 0.9211, 0.2514], ["O", 0.4408, 0.1687, 0.729]]}, "run_times": ["r²SCAN and HSE06 on the channel's crystal in our DFT code (8 atoms): 55 s on 16 vCPUs (Intel Xeon).", "melt, quench and vibrations of the glass with PET-MAD, 6 runs (104 atoms): 978 to 2,252 s each on 4 vCPUs (AMD EPYC, Intel Xeon).", "r²SCAN relaxation of the glass in our DFT code, 6 runs (104 atoms): 138 to 628 s each on 16 vCPUs (AMD EPYC, Intel Xeon).", "levels of the glass in our DFT code, once with HSE06 and twice with dielectric-dependent PBE0, 6 runs (104 atoms): 210 to 450 s each on 16 vCPUs (AMD EPYC).", "melt and quench of the insulator on the channel with PET-MAD, 10 runs (234 atoms): 643 to 1,625 s each on 16 vCPUs (AMD EPYC, Intel Xeon).", "r²SCAN relaxation of the stack in our DFT code, 10 runs (234 atoms): 294 to 571 s each on 16 vCPUs (AMD EPYC, Intel Xeon)."]}